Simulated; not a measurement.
{"formula": "NaBaCuF6", "space_group": "P312", "property": "band gap", "method": {"name": "HSE06, without phonons or spin–orbit coupling", "program": "dft", "known_error": "In our tests on 44 magnetic insulators of 3d metals, HSE06 missed the measured gap, mostly an edge of absorption, by 0.7 eV on average, and was usually too wide."}, "notes": ["Whether the gap is direct is judged in the zone of the magnetic cell, which is twice as large as the crystal's primitive cell and folds its bands.", "Excitations within a partly filled d shell can absorb light far below this gap.", "The remaining notes are on the crystal's structure and ground state.", "r²SCAN can choose the wrong magnetic order, or give one to a crystal that really has none."], "values": {"band_gap_eV": 4.27, "gap_type": "direct", "least_direct_gap_eV": 4.27}, "structure": {"cell": {"a": 5.527, "c": 5.393}, "sites": [["Na", "1a", 0, 0, 0], ["Ba", "1d", "1/3", "2/3", 0.5], ["Cu", "1e", "2/3", "1/3", 0], ["F", "6l", 0.3808, 0.0597, 0.7973]], "relaxed_in": "r²SCAN", "starting_structure": "a calculated one from the Alexandria database"}, "ground_state": {"method": "r²SCAN", "program": "dft", "energy_above_hull_meV_per_atom": 36, "band_gap_eV": 2.26, "magnetic_order": "antiferromagnetic"}, "run_times": {"this_property": ["HSE06 single point with band energies (18 atoms, 32 k-points, bands at 3 k-points, spin-polarised): 2.2 min on 16 vCPUs (Intel Xeon)."]}}